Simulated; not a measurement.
{"formula": "Ba3SiI2", "space_group": "Fddd", "property": "vacancy", "of": {"defect": "I vacancy", "site": ["I", "16g", 0.125, 0.125, 0.3789], "charge": 0}, "method": {"name": "r²SCAN+rVV10 supercell, relaxed in a fixed cell", "program": "dft", "known_error": "In 25 pure metals the vacancy's energy was 0.3 eV from the measured one on average and up to 1.1 eV off, and five vacancies other than O's in compounds with a gap were 0.2 to 1.1 eV too low; no alloy or metallic compound was checked, and of magnetic compounds only two oxides, whose O vacancies were 0.3 and 0.9 eV too high."}, "notes": ["It is in a supercell of 72 atoms that repeats every 14.0 Å.", "In the compound the chemical potential of I is at most its element's, and wherever it is lower, the vacancy costs less by as much.", "Only the neutral defect was calculated, though in a crystal with a gap a charged one may cost less.", "An element's sites are numbered in the order in which the structure lists them.", "The values leave out spin–orbit coupling."], "caution": "The crystal's structure or ground state is in some doubt; see the notes after the results.", "structure": {"origin_choice": 2, "cell": {"a": 10.042, "b": 14.042, "c": 29.523}, "sites": [["Ba", "16e", 0.3347, 0.125, 0.125], ["Ba", "32h", 0.1099, 0.357, 0.2158], ["Si", "16g", 0.125, 0.125, 0.0408], ["I", "16g", 0.125, 0.125, 0.3789], ["I", "16g", 0.125, 0.125, 0.5479]], "relaxed_in": "r²SCAN+rVV10", "starting_structure": "a measured one from the Crystallography Open Database"}, "values": {"formation_energy_with_its_atom_put_in_its_element_eV": 3.77, "the_same_with_no_atom_moved_eV": 3.8, "element_as": "solid I₂ (space group Cmce)", "change_of_net_moment_muB": 1.0}, "ground_state": {"method": "r²SCAN+rVV10", "program": "dft", "energy_above_hull_meV_per_atom": 0, "magnetic_order": "none"}, "notes_on_the_results": {"notes": ["Of the sites that DFT relaxed, the cheapest is I1.", "Relaxing moves the nearest atoms: 6 Ba by 0.06 Å inwards on average.", "The crystal's gap in r²SCAN+rVV10 is 0.28 eV, and the vacancy leaves no level deep in it, and no free electrons or holes. Its filled levels lie in the valence band or near it, so any electrons that it frees lie that low, which doesn't rule out a deep donor.", "A learned potential (PET-OMat) gave DFT its first guesses, and found no other low minimum by pushing the atoms around this vacancy. Also relaxed: I2, 0.03 eV higher (its largest move is Ba's 0.08 Å).", "The remaining notes are on the crystal's structure and ground state.", "The ground state's band edges weren't searched for again with spin–orbit coupling, so its gap with that may be too wide.", "In r²SCAN+rVV10, a gap as narrow as this crystal's is often half the real one, or less."]}, "run_times": {"this_property": ["The learned potential PET-OMat, relaxations of a supercell with a vacancy (71 atoms, 2 defect positions): 41 s on 16 vCPUs (AMD EPYC).", "r²SCAN+rVV10 relaxation in a fixed cell, 5 runs (4 k-points): from 51 s (71 atoms, 4 steps) to 2.3 min (71 atoms, spin-polarised, 4 steps) on 16 vCPUs, summing to 6.7 min.", "r²SCAN+rVV10 single point, 9 runs: from 18 s (24 atoms, 81 k-points) to 4.9 min (71 atoms, 3×3×3 k-mesh, spin-polarised) on 16 vCPUs, summing to 17 min.", "r²SCAN+rVV10 single point (24 atoms, 12 k-points): 23 s on 4 vCPUs (AMD EPYC).", "Together these used 6.6 vCPU-hours.", "Its runs, timed or not, include those on the perfect crystal, but not any shared ones behind its element's energy."]}}